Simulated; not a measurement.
{"subject": "Diffusion of one Cu adatom on Ta(110) with Mg in a quarter of its top layer", "series": ["Adatoms on Ta(110) with Mg in a quarter of its top layer, in which the adatom changes", "Cu adatoms on Ta(110), with a solute in a quarter of its top layer, in which the solute changes"], "substrate": "The cell has Mg₄Ta₆₀ and one adatom, in 11.41 × 11.41 Å at 109°, and is 22.5 Å high. It was cut from the bcc crystal (a = 3.294 Å in r²SCAN+rVV10), with close-packed rows along x, and its lowest 32 atoms are held. The added element's arrangement is a chosen model, p(2×2), and wasn't compared with others, such as mixed, clustered or misfitted ones. The clean slab was relaxed in each semilocal method, also from one random shake, which found nothing lower by over 0.02 eV. No other reconstruction was tried, whatever the real face does.", "method": {"r²SCAN+rVV10": "Plane-wave PAW in the DFT code, with a cutoff of 450 eV (the middle of a smooth one), 3 × 3 k-points centred on Γ, Gaussian smearing of 0.15 eV extrapolated to zero, and a dipole correction. Sites and saddles were run without spin, unless a test of each found a lower magnetic state. Each site and saddle is converged to 0.03 eV/Å on DFT's own forces, and each saddle's DFT curvature along its path is negative or nearly zero, unless a doubt says otherwise. Forces had an SCF tolerance of 1e-6 eV an atom, which is looser than the default. Each energy had the default, and the program's search for lower electronic states.", "PBEsol": "Converged in the same way at its own lattice constant (-0.4%), with a cutoff of 420 eV. Its points began at r²SCAN+rVV10's, and it had no search of its own for other sites or paths.", "RPBE": "Converged in the same way at its own lattice constant (+1.4%), with a cutoff of 420 eV. Its points began at r²SCAN+rVV10's, and it had no search of its own for other sites or paths.", "search": "The learned potential PET-MAD-S v1.6.0, corrected to this case's 32 r²SCAN+rVV10 points, proposed the structures. From 13 unlike places it found 2 sites and traced 4 paths between sites, and 2 exchanges with one surface atom, of which DFT followed the lowest if it came within about 0.6 eV of the hops. Every energy here is DFT's, but which sites a saddle joins, and the stability of each point in other directions, rest on that corrected potential.", "left_out": "The energies have no zero-point or thermal part, and no spin–orbit coupling. The cell is neutral, and the surface has no defects but those named."}, "known_errors": ["No measurement on a strained, capped, alloyed or partly covered metal was compared. Against 87 measured barriers on flat faces, mostly of metals, r²SCAN+rVV10's median error is 26% (0.08 eV), more often too high than too low, which misses our mark of 20%. Between cases that share an adatom or a substrate and differ by over 0.1 eV, it has the right order in 169 of 186 pairs, with a mean error of 47% of the mean difference. The measurements have errors too, and those of different laboratories sometimes differ severalfold. On the 67 that all three have, the median errors are 25% in r²SCAN+rVV10, 26% in PBEsol and 19% in RPBE.", "Against 26 measured adsorption energies of metal atoms, nearly all on metals, r²SCAN+rVV10's median error is 26% (0.53 eV; always guessing the measured median gives 15%), and it binds too strongly in 21. That misses our mark of 10%.", "A harder search from other starts, begun on another potential, was made for 24 random cases of this sort. It changed none of 31 barriers by over 0.03 eV, and 2 more had a value in only one of the searches. Rearranged structures are only met by chance, and it met one over 0.1 eV below the usual search's lowest in 1 of those cases. In one its lowest site was 1.6 eV (20%) higher.", "In 15 random cases on flat metals, two more layers with a finer k-mesh and more vacuum changed barriers by a mean of 0.01 eV (2% of their mean size) and at most 0.03 eV, and adsorption energies by a mean of 0.04 eV (1% or less of their mean size) and at most 0.14 eV. In 1 case the larger cell gave no barrier. In one more the two cells' lowest sites were unlike structures, 2.8 eV apart.", "In 11 random cases on flat metals, a wider cell changed barriers by a mean of 0.01 eV (3% of their mean size) and at most 0.07 eV, and adsorption energies by a mean of 0.04 eV (1% of their mean size) and at most 0.11 eV. In one more the two cells' lowest sites were unlike structures, 1.1 eV apart."], "meanings": "An adsorption energy is from the clean slab and the free atom, and is negative where the atom binds. A barrier for hopping is the highest saddle on the lowest route that was found from the adatom's lowest site to a copy of it, less that site's energy. A structure counts as rearranged, and not as a site, if an atom of the slab has left its place, or if the adatom lies over 2 Å below where it would touch the slab from above (by covalent radii). In an exchange the adatom takes a surface atom's place, and that atom becomes the adatom. Its barrier also counts from the lowest site.", "energies_eV": {"barrier for hopping, in the easiest direction": {"r²SCAN+rVV10": 0.778, "PBEsol": 0.802, "RPBE": 0.681}, "barrier for exchange with a surface atom": {"r²SCAN+rVV10": 1.005, "PBEsol": 1.027, "RPBE": 1.003}, "adsorption energy": {"r²SCAN+rVV10": -4.059, "PBEsol": -4.013, "RPBE": -3.259}}, "agreement_between_methods": ["The barrier for hopping spans 0.121 eV among these 3 methods, or 16% of their mean size.", "The adsorption energy spans 0.800 eV among these 3 methods, or 21% of their mean size.", "Of the easiest hop and exchange, the easiest hop is lower in r²SCAN+rVV10, PBEsol and RPBE.", "They agree on the sign of each energy that more than one of them gives."], "rates_per_second": {"about": "At 25, 100, 250 and 400 °C, for crossing one copy of that saddle from the site that its barrier counts from, by transition-state theory with no tunnelling or recrossing. Every method takes r²SCAN+rVV10's prefactors, which treat the adatom alone, on a held slab, as a quantum harmonic oscillator. The prefactors haven't been checked against measurements, and an error of 0.1 eV in a barrier changes a rate 49-fold at 25 °C and 5.6-fold at 400 °C.", "hopping, in the easiest direction": {"prefactor": "2.7e12, 2.7e12, 2.7e12, 2.7e12 (from vibrations of 2.5, 3.1 and 5.1 THz at the site, and 2.7 and 5.5 THz across the saddle)", "r²SCAN+rVV10": "1.9e-1, 8.4e1, 8.7e4, 4.0e6", "PBEsol": "7.5e-2, 4.0e1, 5.1e4, 2.7e6", "RPBE": "8.4e0, 1.7e3, 7.4e5, 2.2e7", "fastest_over_slowest": "1.1e2, 43, 15, 8.1"}, "exchange with a surface atom": {"prefactor": "2.7e12, 2.7e12, 2.7e12, 2.7e12 (assumed to be that for hopping in the easiest direction, so these rates may be tenfold off or more)", "r²SCAN+rVV10": "2.8e-5, 7.2e-2, 5.6e2, 8.1e4", "PBEsol": "1.2e-5, 3.6e-2, 3.5e2, 5.5e4", "RPBE": "3.0e-5, 7.7e-2, 5.9e2, 8.4e4", "fastest_over_slowest": "2.5, 2.1, 1.7, 1.5"}}, "routes_in_r²SCAN+rVV10": {"barrier for hopping, in the easiest direction": "Routes of this height span the whole plane. On the corrected potential one of them has 2 moves, of 2.5 and 3.2 Å, and advances by (-1.9, 5.4) Å.", "barrier for exchange with a surface atom": "On the corrected potential the Mg atom that is pushed out ends 2.8 Å from where the adatom was."}, "sites_and_saddles_in_r²SCAN+rVV10": {"lowest site": {"place": "0.3 Å from a long bridge (the lattice's own site)", "nearest_neighbours_A": "2 Ta at 2.59, 1 Ta at 2.69", "height_over_the_clean_slab's_outermost_atom_A": 1.26, "most_displaced_atom_of_the_slab": "Ta, by 0.09 Å", "adatom's_Bader_charge_e": -0.68, "adatom's_Hirshfeld_moment_muB": 0.0, "change_in_the_work_function_eV": -0.11, "atoms_around_the_adatom_A": "Cu 0.00 0.00 0.00; Ta 1.21 1.26 -1.92; Ta -0.78 -1.56 -1.92; Ta -1.69 1.19 -1.73; Mg 2.10 -1.48 -1.27; Ta 0.19 -0.14 -4.05; Mg 0.20 3.90 -1.18; Mg -3.61 -1.49 -1.18"}, "saddle of the hop": {"energy_over_the_lowest_site_eV": 0.778, "place": "0.5 Å from a short bridge", "nearest_neighbours_A": "1 Ta at 2.41, 1 Mg at 2.57", "height_over_the_clean_slab's_outermost_atom_A": 1.47, "most_displaced_atom_of_the_slab": "Mg, by 0.16 Å", "adatom's_Bader_charge_e": -0.59, "adatom's_Hirshfeld_moment_muB": 0.0, "change_in_the_work_function_eV": -0.12, "adatom's_rough_share_of_the_motion_along_the_path": 0.95, "atoms_around_the_adatom_A": "Cu 0.00 0.00 0.00; Ta -0.37 0.89 -2.21; Mg 0.67 -1.88 -1.61; Ta 2.43 0.76 -1.90; Ta -2.21 -1.85 -2.12; Ta -3.21 0.82 -1.94; Mg -1.28 3.51 -1.34"}, "saddle of the exchange": {"energy_over_the_lowest_site_eV": 1.005, "nearest_neighbours_A": "1 Ta at 2.55, 1 Mg at 2.57, 1 Ta at 2.66, 1 Ta at 2.67", "height_over_the_clean_slab's_outermost_atom_A": 0.63, "most_displaced_atom_of_the_slab": "Mg, by 1.58 Å, with its neighbours 1 Ta at 2.89, 1 Ta at 2.97, 1 Ta at 3.03, 2 Ta at 3.34 Å", "adatom's_Bader_charge_e": -0.82, "adatom's_Hirshfeld_moment_muB": 0.0, "change_in_the_work_function_eV": -0.16, "adatom's_rough_share_of_the_motion_along_the_path": 0.25, "atoms_around_the_adatom_A": "Cu 0.00 0.00 0.00; Ta 0.29 2.21 -1.25; Mg 1.63 -1.83 -0.79; Ta -1.25 -1.96 -1.28; Ta -2.26 0.87 -1.14; Ta -0.17 -0.43 -3.32; Ta 3.35 0.81 -1.21"}, "end of the exchange": {"nearest_neighbours_A": "1 Mg at 2.45, 1 Ta at 2.55, 1 Ta at 2.61, 2 Ta at 2.71, 2 Ta at 2.83, 2 Ta at 3.05", "height_over_the_clean_slab's_outermost_atom_A": -0.89, "most_displaced_atom_of_the_slab": "Mg, by 1.61 Å, with its neighbours 1 Cu at 2.45, 1 Ta at 3.08, 2 Ta at 3.14 Å", "place": "in the place of the atom that it pushed out", "adatom's_Bader_charge_e": -1.26, "adatom's_Hirshfeld_moment_muB": 0.0, "change_in_the_work_function_eV": -0.33, "atoms_around_the_adatom_A": "Cu 0.00 0.00 0.00; Mg -0.51 -0.72 2.28; Ta 0.95 1.34 -1.95; Ta -1.02 -1.44 -1.93; Ta 2.70 -0.10 0.27; Ta -1.00 2.51 0.27; Ta -2.81 -0.05 0.26; Ta 0.89 -2.67 0.26; Ta -1.95 1.29 -1.95; Ta 1.87 -1.41 -1.95; Ta 1.84 2.61 0.37; Ta -1.92 -2.72 0.41"}, "other site 1": {"energy_over_the_lowest_site_eV": 0.489, "nearest_neighbours_A": "1 Ta at 2.51, 1 Mg at 2.55, 1 Ta at 2.75, 1 Ta at 2.76", "height_over_the_clean_slab's_outermost_atom_A": 1.29, "most_displaced_atom_of_the_slab": "Mg, by 0.86 Å", "adatom's_Bader_charge_e": -0.78, "adatom's_Hirshfeld_moment_muB": 0.0, "change_in_the_work_function_eV": -0.08, "atoms_around_the_adatom_A": "Cu 0.00 0.00 0.00; Ta -0.97 -1.37 -1.87; Mg 1.41 2.00 -0.71; Ta 1.83 -0.79 -1.90; Ta -1.35 1.46 -1.90; Ta 0.11 0.15 -4.05"}}, "clean_surface": {"work_function_eV": {"r²SCAN+rVV10": 4.43, "PBEsol": 4.35, "RPBE": 4.15}, "top_layer's_d_band_centre_from_the_Fermi_level_eV": {"r²SCAN+rVV10": {"Ta": 1.16}}}, "free_atom": {"moment_muB": {"r²SCAN+rVV10": 1.0, "PBEsol": 1.0, "RPBE": 1.0}}, "run_times": ["r²SCAN+rVV10 relaxation of a bulk metal in the DFT code (1 atoms): 12 s on 8 vCPUs (AMD EPYC).", "r²SCAN+rVV10 relaxation of a clean slab (64 atoms): 834 s on 16 vCPUs (AMD EPYC).", "search for sites and paths on the learned potential PET-MAD-S v1.6.0 (65 atoms): 327 s on 8 vCPUs (AMD EPYC).", "r²SCAN+rVV10 single points that steer the search in the DFT code, 5 runs (65 atoms): 120 to 852 s each on 16 vCPUs (AMD EPYC, Intel Xeon, Intel Xeon 6975P-C).", "search for sites and paths on the learned potential PET-MAD-S v1.6.0, corrected to the DFT points so far, 7 runs (65 atoms): 318 to 515 s each on 8 vCPUs (AMD EPYC).", "r²SCAN+rVV10 points that settle a minimum, and its search for lower states, in the DFT code, 3 runs (65 atoms): 1,515 to 2,833 s each on 16 vCPUs (Intel Xeon).", "r²SCAN+rVV10 points that settle a saddle, and its search for lower states, in the DFT code, 3 runs (65 atoms): 1,229 to 2,059 s each on 16 vCPUs (AMD EPYC, Intel Xeon).", "r²SCAN+rVV10 single point of a clean slab, with the search for lower states, in the DFT code (64 atoms): 2,179 s on 16 vCPUs (Intel Xeon).", "r²SCAN+rVV10 states of a free atom in the DFT code (1 atoms): 31 s on 8 vCPUs (AMD EPYC).", "r²SCAN+rVV10 single points for the adatom's vibrations in the DFT code, 2 runs (65 atoms): 445 to 1,076 s each on 16 vCPUs (AMD EPYC, AMD EPYC 9755).", "PBEsol relaxation of a bulk metal in the DFT code (1 atoms): 8 s on 8 vCPUs (AMD EPYC).", "PBEsol relaxation of a clean slab, 2 runs (64 atoms): 61 to 2,555 s each on 16 vCPUs (Intel Xeon, Intel Xeon 6975P-C).", "PBEsol single point of a clean slab, with the search for lower states, in the DFT code (64 atoms): 708 s on 16 vCPUs (Intel Xeon 6975P-C).", "PBEsol states of a free atom in the DFT code (1 atoms): 11 s on 8 vCPUs (AMD EPYC).", "PBEsol points that settle a minimum, and its search for lower states, in the DFT code (65 atoms): 439 s on 16 vCPUs (AMD EPYC).", "PBEsol points that settle a saddle, and its search for lower states, in the DFT code (65 atoms): 544 s on 16 vCPUs (AMD EPYC).", "RPBE relaxation of a bulk metal in the DFT code (1 atoms): 9 s on 8 vCPUs (AMD EPYC).", "RPBE relaxation of a clean slab, 2 runs (64 atoms): 75 to 784 s each on 16 vCPUs (AMD EPYC 9755, Intel Xeon 6975P-C).", "RPBE single point of a clean slab, with the search for lower states, in the DFT code (64 atoms): 1,099 s on 16 vCPUs (Intel Xeon).", "RPBE states of a free atom in the DFT code (1 atoms): 11 s on 8 vCPUs (AMD EPYC).", "RPBE points that settle a minimum, and its search for lower states, in the DFT code (65 atoms): 763 s on 16 vCPUs (Intel Xeon 6975P-C).", "RPBE points that settle a saddle, and its search for lower states, in the DFT code (65 atoms): 3,101 s on 16 vCPUs (Intel Xeon).", "PBEsol points that settle a saddle, and its search for lower states, in the DFT code (65 atoms): 52 s on one H100.", "RPBE points that settle a saddle, and its search for lower states, in the DFT code (65 atoms): 83 s on one H100."]}